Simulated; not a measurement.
{"formula": "BaCaSn", "space_group": "P4/nmm", "property": "band gap under pressure", "method": {"name": "r²SCAN, from cells of slightly less and more volume with the shape and atoms relaxed, at 0 K", "program": "dft", "known_error": "In our tests of r²SCAN on nine mostly stiff crystals without moments, the gap's dE/d ln V was on average 1.0 eV from the measured one and its dE/dP 7 meV per GPa, though a soft crystal's error per GPa can be many times that."}, "notes": ["The slopes leave out spin–orbit coupling, which can change them.", "The remaining notes are on the crystal's structure and ground state.", "With spin–orbit coupling a gap in r²SCAN is usually too narrow, so it needn't be nearer the real one than the gap without."], "caution": "The crystal's structure or ground state is in some doubt; see the notes after the results.", "values": {"gap_slope_with_pressure_meV_per_GPa": -68.9, "gap_slope_with_log_volume_eV": 1.97, "least_direct_gap_slope_with_log_volume_eV": 1.97, "hydrostatic_bulk_modulus_GPa": 28.5}, "structure": {"origin_choice": 2, "cell": {"a": 5.272, "c": 8.415}, "sites": [["Ba", "2c", 0.25, 0.25, 0.3555], ["Ca", "2a", 0.75, 0.25, 0], ["Sn", "2c", 0.25, 0.25, 0.7759]], "relaxed_in": "r²SCAN", "starting_structure": "a calculated one from the Alexandria database"}, "ground_state": {"method": "r²SCAN", "program": "dft", "energy_above_hull_meV_per_atom": 11, "band_gap_eV": 0.45, "band_gap_with_spin_orbit_eV": 0.34, "magnetic_order": "none"}, "notes_on_the_results": {"notes": ["With 2% less and more volume (steps of 0.02 in ln V), and the shape and atoms relaxed, the pressure changes by +0.59 and −0.55 GPa, which is a bulk modulus of 28.5 GPa. Each 1% of volume changes a by 0.36% and c by 0.27%.", "The r²SCAN gap changes by −41 meV when squeezed and by +38 meV when stretched, so dE/d ln V is 1.97 eV and dE/dP is −68.9 meV per GPa.", "The gap stays direct, so the least direct gap has nearly the same slope.", "The remaining notes are on the crystal's structure and ground state.", "The crystal lies 11 meV per atom above another structure of this formula, one from the Materials Project in space group Pnma.", "In r²SCAN, a gap as narrow as this crystal's is often half the real one, or less."]}, "run_times": {"this_property": ["r²SCAN relaxation in a fixed cell, 5 runs (6 atoms, 150 k-points): from 14 s (1 step) to 26 s (4 steps) on 4 vCPUs (Intel Xeon), summing to 1.8 min.", "r²SCAN single point with band energies, 3 runs (6 atoms): from 11 s to 16 s (both of those: 100 k-points, bands at 29 k-points) on 4 vCPUs (Intel Xeon), summing to 42 s.", "Together these used 10 vCPU-minutes."]}}